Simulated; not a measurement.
{"formula": "K2NpS4", "space_group": "I4/mmm", "property": "orbital make-up of the electronic states", "method": {"name": "r²SCAN+rVV10, with Löwdin's projections of the states", "program": "our DFT code", "known_error": "In our tests on 61 crystals, our DFT code and VASP agreed within 0.05 eV on a centre and 1 point on a share nine times in ten, but another choice of orbitals often changes a share by 10 to 60% of itself, and typically moves a centre by 0.1 eV, or by 0.3 for an early metal's d and 0.7 for a metal's p."}, "notes": ["Our DFT code projects the states on free atoms' orbitals, made orthogonal by Löwdin's method, and our own script averages over energy, so counts and shares are approximate.", "A shell's centre is the mean energy of the middle 80% of its filled states, over all its element's atoms, and its marks are the means around their 10% and 90% points. Its count includes its share of the bonds, so a formally empty shell has one too.", "Energies are from the valence-band top, and states are counted down to −12 eV, or −17 for K 3p, Np 6d and S 3p. A shell may have gaps between its marks, so its centre is a mean and needn't be a level. Weight in a distant band can pull a mark far out, and the centre too.", "In reality the 5f states of Np are much changed by spin–orbit coupling and by correlation, which are left out, so their figures are only a rough guide.", "The shares of the highest filled and the lowest empty state are means over any states that are degenerate with them. Those within 0.3 eV can differ, since a flatter band nearby can outweigh that state.", "The rest of the states lies in shells that aren't named, such as most elements' outer s, or in no orbital, as between the atoms. Most metals' empty p shells aren't projected on, so their neighbours' counts and shares take in part of that weight.", "The d shell of Np is wide enough to take in part of the neighbours' states, so its weight in the filled states can be too high.", "The remaining notes are on the crystal's structure and ground state.", "A partly filled 5f shell has several states in r²SCAN, and a calculation can end in one that is up to 0.1 eV per atom above the lowest, with another gap and another ranking of the magnetic orders.", "The ground state's moments on neptunium are the spins alone, without the orbital moments that spin–orbit coupling brings. The real moments on neptunium, and their order, may be quite different, or they may vanish.", "r²SCAN puts the filled 5f levels of neptunium too high and the empty ones too low, so the real gap may be much wider than r²SCAN's.", "The ground state's two gaps alone don't show whether spin–orbit coupling has inverted the bands.", "With spin–orbit coupling a gap in r²SCAN+rVV10 is usually too narrow, unless the bands are inverted, so it needn't be nearer the real one than the gap without.", "r²SCAN+rVV10 can choose the wrong magnetic order, or give one to a crystal that really has none."], "structure": {"cell": {"a": 5.104, "c": 15.663}, "sites": [["K", "4e", 0, 0, 0.3576], ["Np", "2a", 0, 0, 0], ["S", "4c", 0, 0.5, 0], ["S", "4e", 0, 0, 0.1552]], "relaxed_in": "r²SCAN+rVV10", "starting_structure": "a calculated one from the Alexandria database"}, "values": {"filled_shells": {"K 3p": {"electrons_per_atom": 6.0, "centre_eV": -13.19, "lower_mark_eV": -13.3, "upper_mark_eV": -13.1}, "Np 6d": {"electrons_per_atom": 2.9, "centre_eV": null, "lower_mark_eV": null, "upper_mark_eV": -2.0}, "Np 5f": {"electrons_per_atom": 4.0, "centre_eV": -1.43, "lower_mark_eV": -2.4, "upper_mark_eV": -0.9}, "S 3p": {"electrons_per_atom": 4.5, "centre_eV": -1.95, "lower_mark_eV": -3.4, "upper_mark_eV": -0.6}}, "shares_within_0.3_eV_of_the_valence_band_top_percent": {"S 3p": 95, "Np 5f": 3, "the rest": 2}, "shares_within_0.3_eV_of_the_conduction_band_bottom_percent": {"Np 5f": 80, "S 3p": 14, "Np 6d": 2, "the rest": 4}, "shares_of_the_highest_filled_state_percent": {"S 3p": 99}, "shares_of_the_lowest_empty_state_percent": {"Np 5f": 89, "S 3p": 7, "the rest": 4}}, "ground_state": {"method": "r²SCAN+rVV10", "program": "our DFT code", "energy_above_hull_meV_per_atom": 169, "magnetic_order": "antiferromagnetic"}, "notes_on_the_results": {"notes": ["Part of Np 6d lies far down, among the s bands, which pull its lower mark down to −12.0 eV, and can pull its centre too, which comes out at −4.75 eV, so neither is given as a value.", "The highest energy at which K 3p holds most of the states is −13.10 eV, and the next band begins 0.40 eV above that."]}, "run_times": {"this_property": ["Our DFT code, r²SCAN+rVV10 single point with density of states (14 atoms, 100 k-points, 648-point k-mesh for the density of states, spin-polarised): 28 s on 16 vCPUs (AMD EPYC)."]}}